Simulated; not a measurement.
{"formula": "MgS", "space_group": "F-43m", "property": "cell", "units": {"volume": "Å³ per atom", "a": "Å"}, "notes": ["A calculated cell leaves out zero-point and thermal expansion, unless its method names them.", "The starting structure is a calculated one from the Open Quantum Materials Database, with 2 atoms in the primitive cell.", "A method without structure_from relaxed the crystal itself. Its time sums all of its runs on this crystal, with any search of magnetic orders. A method with structure_from starts from that ground state, whose runs its time leaves out, and so does one with relaxed_again_from, which then relaxes the crystal by its own method. Runs on elements and free atoms, which many crystals share, are mostly left out too. Machines differ, so like runs' times can differ severalfold. K-points are counted before symmetry."], "calculated": {"the local density approximation": [{"method": "LDA", "program": "our DFT code", "values": {"volume": 21.87, "a": 5.593}, "vCPU_hours": 0.016, "longest_run": "Our DFT code, LDA single point (2 atoms, 6×6×6 k-mesh, spin-polarised): 3 s on 4 vCPUs (AMD EPYC)"}], "GGAs": [{"method": "AM05", "program": "VASP 6.6.1", "values": {"volume": 22.81, "a": 5.672}}, {"method": "BLYP", "program": "our DFT code", "values": {"volume": 23.71, "a": 5.746}, "vCPU_hours": 0.022, "longest_run": "Our DFT code, BLYP single point (2 atoms, 6×6×6 k-mesh, spin-polarised): 3 s on 4 vCPUs (AMD EPYC)"}, {"method": "PBE", "program": "VASP 6.6.1", "values": {"volume": 23.15, "a": 5.7}}, {"method": "PBE", "program": "our DFT code", "values": {"volume": 23.11, "a": 5.697}, "vCPU_hours": 0.022, "longest_run": "Our DFT code, PBE single point (2 atoms, 6×6×6 k-mesh, spin-polarised): 3 s on 4 vCPUs (AMD EPYC)"}, {"method": "PBEsol", "program": "our DFT code", "values": {"volume": 22.57, "a": 5.652}, "vCPU_hours": 0.017, "longest_run": "Our DFT code, PBEsol single point (2 atoms, 6×6×6 k-mesh, spin-polarised): 3 s on 4 vCPUs (AMD EPYC)"}, {"method": "PBEsol", "program": "VASP 6.6.1", "values": {"volume": 22.59, "a": 5.654}}, {"method": "revPBE", "program": "our DFT code", "values": {"volume": 23.68, "a": 5.743}, "vCPU_hours": 0.027, "longest_run": "Our DFT code, revPBE relaxation (2 atoms, 6×6×6 k-mesh, 5 steps): 7 s on 4 vCPUs (Intel Xeon)"}, {"method": "RPBE", "program": "our DFT code", "values": {"volume": 23.84, "a": 5.756}, "vCPU_hours": 0.022, "longest_run": "Our DFT code, RPBE single point (2 atoms, 6×6×6 k-mesh, spin-polarised): 4 s on 4 vCPUs (AMD EPYC)"}], "GGAs with dispersion forces": [{"method": "BEEF-vdW", "program": "VASP 6.6.1", "values": {"volume": 23.26, "a": 5.709}}, {"method": "optB86b-vdW", "program": "VASP 6.6.1", "values": {"volume": 22.78, "a": 5.67}}, {"method": "optB88-vdW", "program": "VASP 6.6.1", "values": {"volume": 22.83, "a": 5.674}}, {"method": "PBE+D3", "program": "our DFT code", "values": {"volume": 22.27, "a": 5.627}, "vCPU_hours": 0.019, "longest_run": "Our DFT code, PBE+D3 relaxation (2 atoms, 6×6×6 k-mesh, 5 steps): 4 s on 4 vCPUs (AMD EPYC)"}, {"method": "rev-vdW-DF2", "program": "VASP 6.6.1", "values": {"volume": 22.83, "a": 5.674}}, {"method": "revPBE+D3", "program": "our DFT code", "values": {"volume": 21.96, "a": 5.6}, "vCPU_hours": 0.018, "longest_run": "Our DFT code, revPBE+D3 single point (2 atoms, 6×6×6 k-mesh, spin-polarised): 3 s on 4 vCPUs (AMD EPYC)"}, {"method": "rVV10", "program": "VASP 6.6.1", "values": {"volume": 22.97, "a": 5.686}}, {"method": "vdW-DF-cx", "program": "VASP 6.6.1", "values": {"volume": 22.83, "a": 5.673}}, {"method": "vdW-DF2", "program": "VASP 6.6.1", "values": {"volume": 23.62, "a": 5.739}}, {"method": "vdW-DF3-opt2", "program": "VASP 6.6.1", "values": {"volume": 22.71, "a": 5.664}}], "meta-GGAs": [{"method": "LAK", "program": "VASP 6.6.1", "values": {"volume": 22.66, "a": 5.66}}, {"method": "MS2", "program": "VASP 6.6.1", "values": {"volume": 22.5, "a": 5.646}}, {"method": "OFR2", "program": "VASP 6.6.1", "values": {"volume": 22.25, "a": 5.625}}, {"method": "revTPSS", "program": "VASP 6.6.1", "values": {"volume": 22.92, "a": 5.681}}, {"method": "r²SCAN", "program": "our DFT code", "values": {"volume": 22.7, "a": 5.663}, "vCPU_hours": 0.03, "longest_run": "Our DFT code, r²SCAN single point with band energies (2 atoms, 6×6×6 k-mesh, bands at 9 k-points): 6 s on 4 vCPUs (Intel Xeon Platinum 8259CL)"}, {"method": "r²SCAN", "program": "VASP 6.6.1", "values": {"volume": 22.59, "a": 5.654}}, {"method": "r²SCAN", "program": "ABINIT 10.8.3", "values": {"volume": 22.76, "a": 5.668}}, {"method": "r²SCAN+D3", "program": "our DFT code", "values": {"volume": 22.35, "a": 5.634}, "vCPU_hours": 0.02, "longest_run": "Our DFT code, r²SCAN+D3 single point (2 atoms, 6×6×6 k-mesh, spin-polarised): 4 s on 4 vCPUs (AMD EPYC)"}, {"method": "r²SCAN+D4", "program": "our DFT code", "values": {"volume": 22.46, "a": 5.643}, "vCPU_hours": 0.018, "longest_run": "Our DFT code, r²SCAN+D4 single point (2 atoms, 6×6×6 k-mesh, spin-polarised): 4 s on 4 vCPUs (AMD EPYC)"}, {"method": "r²SCAN+rVV10", "program": "our DFT code", "values": {"volume": 22.51, "a": 5.647}, "vCPU_hours": 0.026, "longest_run": "Our DFT code, r²SCAN+rVV10 single point (2 atoms, 1,024 k-points): 7 s on 4 vCPUs (Intel Xeon Platinum 8259CL)"}, {"method": "r²SCAN-L", "program": "VASP 6.6.1", "values": {"volume": 22.25, "a": 5.625}}, {"method": "SCAN", "program": "VASP 6.6.1", "values": {"volume": 22.46, "a": 5.643}}], "hybrid functionals": [{"method": "B3LYP", "program": "our DFT code", "values": {"volume": 23.16, "a": 5.701}, "vCPU_hours": 0.13, "longest_run": "Our DFT code, B3LYP relaxation (2 atoms, 4×4×4 k-mesh, 4 steps): 16 s on 16 vCPUs (Intel Xeon)"}, {"method": "HSE06", "program": "our DFT code", "values": {"volume": 22.7, "a": 5.663}, "vCPU_hours": 0.069, "longest_run": "Our DFT code, r²SCAN single point with band energies (2 atoms, 6×6×6 k-mesh, bands at 9 k-points): 6 s on 4 vCPUs (Intel Xeon Platinum 8259CL)"}, {"method": "HSE06", "program": "VASP 6.6.1", "values": {"volume": 22.72, "a": 5.665}}, {"method": "HSE06+D3", "program": "our DFT code", "values": {"volume": 21.87, "a": 5.593}, "vCPU_hours": 0.074, "longest_run": "Our DFT code, r²SCAN+rVV10 single point (2 atoms, 1,024 k-points): 7 s on 4 vCPUs (Intel Xeon Platinum 8259CL)"}, {"method": "HSEsol", "program": "our DFT code", "values": {"volume": 22.36, "a": 5.634}, "vCPU_hours": 0.062, "longest_run": "Our DFT code, r²SCAN single point (2 atoms, 9×9×9 k-mesh): 5 s on 4 vCPUs (Intel Xeon Platinum 8488C)"}, {"method": "PBE0", "program": "our DFT code", "values": {"volume": 22.7, "a": 5.663}, "vCPU_hours": 0.073, "longest_run": "Our DFT code, r²SCAN single point with band energies (2 atoms, 6×6×6 k-mesh, bands at 9 k-points): 6 s on 4 vCPUs (Intel Xeon Platinum 8259CL)"}, {"method": "r²SCAN0", "program": "our DFT code", "values": {"volume": 22.52, "a": 5.648}, "vCPU_hours": 0.076, "longest_run": "Our DFT code, r²SCAN0 relaxation (2 atoms, 4×4×4 k-mesh, 4 steps): 7 s on 16 vCPUs (Intel Xeon)"}, {"method": "r²SCANh", "program": "our DFT code", "values": {"volume": 22.64, "a": 5.658}, "vCPU_hours": 0.073, "longest_run": "Our DFT code, r²SCAN single point with band energies (2 atoms, 6×6×6 k-mesh, bands at 11 k-points): 9 s on 4 vCPUs (AMD EPYC 7R43)"}]}}